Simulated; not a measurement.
{"formula": "CrFeRh2", "space_group": "Pmmm", "property": "plasma frequency and Fermi velocity", "method": {"name": "r²SCAN", "program": "The DFT code and BoltzTraP2 26.3.1", "known_error": "In our tests on 28 metals, its plasma frequencies missed the measured ones by 13% in the median and were mostly too high, most of all in the magnets Fe and FeSn, at 1.7 and 2.6 times the measured."}, "notes": ["BoltzTraP2 interpolated the bands from 814 irreducible k-points. The sums over the Fermi surface are at 300 K, without spin–orbit coupling. The plasma frequency is Drude's, unscreened. All electrons are taken to have one mean free path λ, which isn't calculated. Correlations that make electrons heavier are left out.", "These are the figures of the magnetic order that is given, and can change much with that order.", "The remaining notes are on the crystal's structure and ground state.", "r²SCAN puts the magnetic metals Cr, Fe and Co too low in energy beside many of their compounds, so one that has been made can seem unstable, most of all where that element is among its competing phases.", "r²SCAN can give a metal moments that are too large, or that the real one lacks, and can choose the wrong order."], "caution": "The crystal's structure or ground state is in some doubt; see the notes after the results.", "structure": {"cell": {"a": 2.73, "b": 3.561, "c": 5.451}, "sites": [["Cr", "1a", 0, 0, 0], ["Fe", "1c", 0, 0, 0.5], ["Rh", "2t", 0.5, 0.5, 0.2545]], "relaxed_in": "r²SCAN", "starting_structure": "a calculated one from the Alexandria database"}, "values": {"plasma_frequency_eV": 3.88, "rms_fermi_velocity_1e5_m_per_s": 3.68, "resistivity_times_mean_free_path_1e-16_ohm_m2": 12.8, "lowest_plasma_frequency_eV": 3.8, "highest_plasma_frequency_eV": 3.96, "resistivity_times_mean_free_path_along_best_axis_1e-16_ohm_m2": 11.0, "resistivity_times_mean_free_path_along_worst_axis_1e-16_ohm_m2": 14.5}, "ground_state": {"method": "r²SCAN", "program": "dft", "energy_above_hull_meV_per_atom": 35, "magnetic_order": "antiferromagnetic"}, "notes_on_the_results": {"notes": ["The plasma frequency is 3.96 eV along b, 3.88 along a and 3.80 along c, with a root mean square of 3.88. On their own k-mesh, these sums have 0.56 states per eV and atom at the Fermi level.", "The resistivity times λ is 11.0 × 10⁻¹⁶ Ω m² along b, 13.4 along a and 14.5 along c, with a harmonic mean of 12.8.", "The remaining notes are on the crystal's structure and ground state.", "Another structure of this formula, one from OQMD in space group I4/mmm, lies 15 meV per atom below the crystal."]}, "run_times": {"this_property": ["r²SCAN single point with band energies, 6 runs (8 atoms, 840 k-points, spin-polarised): from 15 s (bands at 125 k-points) to 41 s (bands at 320 k-points) on 16 vCPUs, summing to 2.2 min.", "BoltzTraP2, band interpolation and Boltzmann transport, 3 runs (8 atoms): from 7 s (14 bands, 125 irreducible k-points) to 14 s (16 bands, 814 irreducible k-points) on 4 vCPUs (AMD EPYC), summing to 29 s.", "Together these used 37 vCPU-minutes."]}}